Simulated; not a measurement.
{"material": "amorphous Sb₅₂Ge₁₄S₂₅Te₉", "family": "selector and phase-change alloys", "design": {"base": "Sb", "second": "S", "second_percent": 25, "third": "Ge", "third_percent": 14, "fourth": "Te", "fourth_percent": 9}, "nominal_atomic_percent": {"Ge": 14.0, "S": 25.0, "Sb": 52.0, "Te": 9.0}, "method": "One cell of this glass, which learned potentials quenched from the melt and DFT then relaxed. One cell's values scatter about the glass's. The melts were cooled under a load, which was chosen to bring six trial glasses near their measured densities. So fast a quench leaves more disorder than a real glass has, and the composition may really crystallise or unmix. The cells were relaxed in r²SCAN+rVV10 at one k-point, without spin, first by VASP and then more tightly by our DFT code, which moved this cell's atoms by up to 0.47 Å. The density, the neighbours, the spectrum and HSE06's levels are our DFT code's, of the cells as it left them. The moduli, the formation energy and any dielectric constant are VASP's, of the cells as VASP had left them. A cell counts as relaxed if no force is over 0.15 eV/Å. A learned potential proposes how the ions follow a strain or a field, and directions in which it slides are pinned. That can leave one cell's modulus a fifth too high. The moduli are Voigt's averages, an upper bound. Neighbours are counted within 0.4 Å of the sum of their covalent radii but not across four-membered rings, and their means are over the atoms. The mean bond length averages each kind of bond's median. The formation energy is from the elements' crystals and molecules, whose runs had their own cutoff and k-meshes, with no correction. The electrons' responses are plain r²SCAN's. The spectrum is our DFT code's, of independent electrons on a 2×2×2 mesh, with the empty bands raised by HSE06's shift. Tauc's line is fitted where α is 100,000 to 400,000 per cm. The index is at 1550 nm, from that spectrum alone. The index leaves out the defects' absorption, below the Tauc gap or under 0.25 eV in r²SCAN. A nearly gapless cell's index can be a fifth from the others'. In plain r²SCAN this cell's gap is 0.26 eV at Γ, but 0.07 eV on the spectrum's mesh, so a gap at Γ overstates its band gap.", "check_against_measurements": {"summary": "Against measurements on chalcogenide films and glasses, this method's mean error, and its root-mean-square error in a change, were: density 3% low and 4% (32 cases, and 1 with no value); Young's modulus 14% low and 20% (32 cases); index 7% high and 11% (18 cases); dielectric constant κ 4% high and 24% (8 cases, and 2 with no value); Tauc gap 22% low and 29% (27 cases). Over amorphous materials of all sorts, they were 1% high and 2% for 50 bond lengths, and 1% high and 13% for 53 coordination numbers. Between like materials the Tauc gap did no better than predicting no change. There were too few cases to judge dielectric constant κ. No formation energy or thermal conductivity was compared. The check didn't have our DFT code's relaxation, spectra and levels, so the errors with those are untested.", "properties": {"density": {"bar": "met", "least_change_taken_as_resolved": "10%"}, "Young's modulus": {"bar": "missed, with an error in a change of 20%, against a bar of 13% and 44% for predicting no change", "least_change_taken_as_resolved": "22%"}, "refractive index": {"bar": "missed, with an error in a change of 11%, against a bar of 3.5% and 22% for predicting no change", "least_change_taken_as_resolved": "13%"}, "mean bond length": {"bar": "missed, with an error in a change of 2.7% among films, against a bar of 2% and 22% for predicting no change", "least_change_taken_as_resolved": "4%"}, "mean coordination number": {"bar": "missed, with an error in a change of 13% (15% among films), against a bar of 10% and 69% for predicting no change", "least_change_taken_as_resolved": "17%"}}, "failed": {"Tauc gap, between like materials": "an error in a change of 29%, against a bar of 9% and 24% for predicting no change"}}, "atoms_in_the_cell": {"Ge": 14, "S": 25, "Sb": 52, "Te": 9}, "density_g_per_cm3": 5.241, "youngs_modulus_gpa": null, "mean_coordination": 2.9, "mean_bond_length_angstrom": 2.68, "formation_energy_ev_per_atom": -0.006, "refractive_index": 4.932, "tauc_gap_ev": 0.38, "bulk_modulus_gpa": null, "shear_modulus_gpa": null, "hse06_gap_between_levels_at_gamma_ev": 0.407, "failures": ["It gave no response to a field. As VASP had left it, its gap in r²SCAN is under 0.25 eV, which is too narrow for a finite field."], "structure_from_the_learned_potential": {"cubic_cell_side_angstrom": 14.253, "positions_angstrom": {"Ge": [[6.531, 12.193, 9.645], [12.131, 3.122, 11.138], [2.373, 4.117, 8.095], [2.497, 3.898, 4.58], [9.827, 9.848, 2.648], [9.894, 6.327, 9.646], [6.577, 8.711, 7.355], [8.113, 6.069, 7.927], [11.464, 12.686, 11.737], [9.233, 12.937, 0.366], [11.553, 4.952, 3.851], [8.918, 11.445, 6.57], [6.151, 7.037, 12.295], [4.372, 1.136, 12.341]], "S": [[8.661, 8.603, 1.169], [7.525, 8.803, 11.952], [10.611, 12.406, 9.724], [0.603, 6.032, 2.292], [4.017, 0.835, 10.159], [0.328, 4.161, 4.934], [10.438, 12.046, 2.05], [3.636, 4.763, 6.331], [4.529, 9.522, 2.656], [9.551, 11.881, 12.701], [0.46, 5.15, 8.541], [5.767, 11.99, 11.766], [7.943, 3.837, 7.726], [12.798, 1.595, 9.32], [6.059, 6.791, 8.491], [4.075, 3.246, 13.157], [6.575, 0.977, 12.834], [10.577, 3.475, 5.293], [9.862, 2.818, 10.795], [5.511, 6.968, 0.184], [7.131, 12.527, 0.946], [3.514, 4.638, 9.914], [1.166, 10.569, 1.139], [11.351, 5.085, 8.413], [1.76, 2.026, 7.693]], "Sb": [[12.807, 11.359, 4.294], [5.817, 2.136, 9.056], [13.288, 3.322, 2.417], [13.709, 2.658, 6.969], [7.972, 0.214, 9.602], [11.631, 7.209, 5.338], [0.312, 6.966, 6.07], [3.378, 4.754, 2.233], [2.417, 13.791, 13.142], [12.611, 0.739, 12.576], [6.474, 3.254, 13.793], [0.548, 0.745, 10.666], [8.353, 7.471, 5.648], [9.696, 8.427, 13.07], [3.349, 11.74, 11.357], [9.647, 5.531, 12.194], [1.6, 13.301, 6.588], [13.055, 11.15, 0.594], [0.169, 9.338, 7.854], [2.697, 8.026, 7.692], [0.395, 12.477, 9.115], [4.189, 7.567, 4.123], [12.157, 13.233, 7.828], [4.397, 12.412, 8.112], [13.556, 0.284, 5.308], [1.692, 2.412, 1.36], [13.894, 13.992, 0.895], [8.206, 10.203, 8.858], [6.801, 6.144, 3.588], [1.095, 10.678, 5.494], [7.598, 13.094, 3.313], [5.688, 0.246, 6.545], [1.578, 12.499, 2.649], [4.452, 10.026, 6.391], [11.844, 0.78, 2.664], [2.829, 9.5, 13.142], [5.158, 2.414, 2.558], [6.992, 4.72, 11.351], [1.28, 8.111, 3.575], [12.886, 6.428, 11.192], [7.779, 10.421, 4.337], [1.181, 6.528, 14.202], [6.541, 3.538, 4.811], [12.637, 7.119, 13.937], [11.487, 10.672, 6.706], [1.936, 6.564, 10.19], [12.296, 8.767, 3.019], [9.016, 2.583, 3.582], [8.56, 14.115, 6.762], [10.173, 2.921, 8.327], [5.404, 9.447, 0.361], [12.118, 4.216, 14.152]], "Te": [[9.868, 1.171, 0.328], [2.937, 1.379, 4.124], [13.414, 10.922, 12.043], [4.994, 12.668, 4.26], [0.666, 3.822, 13.197], [9.594, 4.949, 2.002], [11.281, 8.483, 10.012], [3.88, 13.172, 1.238], [4.295, 8.328, 10.968]]}}, "structure_relaxed_by_dft": {"cubic_cell_side_angstrom": 14.336, "positions_angstrom": {"Ge": [[6.565, 12.263, 9.647], [12.233, 3.077, 11.192], [2.404, 4.025, 8.203], [2.644, 3.768, 4.564], [9.883, 10.028, 2.623], [9.919, 6.508, 9.724], [6.579, 8.829, 7.304], [8.156, 6.168, 7.932], [11.372, 12.821, 11.901], [9.167, 13.186, 0.447], [11.734, 5.134, 3.951], [8.859, 11.524, 6.585], [6.294, 7.129, 12.306], [4.439, 1.189, 12.3]], "S": [[8.778, 8.663, 1.216], [7.558, 8.986, 12.115], [10.648, 12.315, 9.869], [0.847, 6.092, 2.411], [4.029, 0.843, 10.127], [0.433, 4.022, 4.823], [10.426, 12.255, 2.088], [3.574, 4.719, 6.38], [3.877, 9.064, 2.296], [9.458, 12.078, 12.871], [0.468, 4.918, 8.878], [5.809, 12.07, 11.772], [8.038, 3.921, 7.679], [12.781, 1.557, 9.302], [6.023, 6.848, 8.285], [4.199, 3.282, 13.11], [6.63, 0.981, 12.824], [10.869, 3.48, 5.282], [9.931, 2.931, 10.779], [5.598, 7.016, 0.073], [7.102, 12.624, 1.04], [3.726, 4.606, 9.848], [0.967, 10.381, 1.238], [11.395, 5.29, 8.457], [1.769, 1.939, 7.758]], "Sb": [[12.759, 11.452, 4.426], [5.964, 2.006, 9.065], [13.644, 3.481, 2.47], [13.835, 2.658, 7.04], [8.126, 0.097, 9.733], [11.399, 7.477, 5.465], [0.202, 6.968, 6.32], [3.518, 4.681, 2.21], [2.487, 13.923, 13.128], [12.553, 0.713, 12.763], [6.595, 3.213, 13.847], [0.347, 0.676, 10.726], [8.343, 7.505, 5.568], [9.756, 8.558, 13.174], [3.408, 11.849, 11.347], [9.828, 5.676, 12.312], [1.647, 13.367, 6.552], [13.059, 11.289, 0.69], [14.326, 9.399, 8.056], [2.474, 7.992, 7.919], [0.293, 12.602, 9.042], [4.404, 7.723, 4.295], [12.004, 13.318, 7.949], [4.489, 12.636, 7.994], [13.545, 0.212, 5.514], [1.833, 2.544, 1.202], [14.167, 13.996, 1.019], [8.184, 10.244, 8.856], [6.861, 6.175, 3.445], [0.93, 10.699, 5.63], [7.419, 13.194, 3.419], [5.756, 0.468, 6.565], [1.665, 12.29, 2.645], [4.483, 10.262, 6.26], [12.392, 0.878, 2.957], [2.999, 9.564, 13.054], [5.301, 2.309, 2.456], [7.227, 4.802, 11.464], [1.396, 8.075, 3.931], [12.933, 6.565, 11.336], [7.811, 10.469, 4.285], [1.125, 6.755, 0.034], [6.724, 3.52, 4.646], [12.626, 7.113, 14.154], [11.414, 10.71, 6.807], [1.985, 6.393, 10.349], [12.292, 8.888, 3.13], [9.282, 2.526, 3.55], [8.611, 14.227, 6.883], [10.269, 3.115, 8.319], [5.432, 9.488, 0.411], [12.202, 4.22, 14.239]], "Te": [[9.645, 1.348, 0.312], [3.105, 1.254, 4.038], [13.329, 11.078, 12.221], [4.801, 12.292, 4.103], [0.777, 4.079, 13.256], [9.848, 4.932, 2.029], [11.392, 8.633, 10.157], [3.86, 12.936, 1.039], [4.379, 8.353, 10.882]]}}, "structure_as_vasp_had_left_it": {"cubic_cell_side_angstrom": 14.332, "positions_angstrom": {"Ge": [[6.57, 12.251, 9.683], [12.254, 3.104, 11.174], [2.4, 4.048, 8.184], [2.611, 3.803, 4.553], [9.87, 9.997, 2.619], [9.924, 6.483, 9.738], [6.596, 8.796, 7.336], [8.162, 6.126, 7.956], [11.366, 12.832, 11.877], [9.153, 13.163, 0.416], [11.705, 5.116, 3.931], [8.861, 11.53, 6.584], [6.25, 7.108, 12.327], [4.415, 1.156, 12.303]], "S": [[8.75, 8.627, 1.219], [7.542, 8.949, 12.101], [10.673, 12.339, 9.828], [0.813, 6.08, 2.376], [4.018, 0.836, 10.122], [0.4, 4.065, 4.821], [10.426, 12.213, 2.044], [3.579, 4.741, 6.357], [4.174, 9.393, 2.456], [9.429, 12.087, 12.816], [0.458, 4.952, 8.836], [5.78, 12.049, 11.797], [8.035, 3.874, 7.699], [12.802, 1.553, 9.291], [6.032, 6.816, 8.318], [4.162, 3.253, 13.113], [6.61, 0.964, 12.842], [10.843, 3.48, 5.289], [9.938, 2.913, 10.788], [5.53, 7.048, 0.106], [7.09, 12.602, 1.035], [3.714, 4.61, 9.847], [1.023, 10.385, 1.212], [11.398, 5.267, 8.463], [1.776, 1.957, 7.74]], "Sb": [[12.771, 11.47, 4.394], [5.97, 2.038, 9.121], [13.607, 3.475, 2.447], [13.83, 2.666, 7.031], [8.129, 0.102, 9.75], [11.446, 7.468, 5.453], [0.27, 6.971, 6.262], [3.489, 4.697, 2.19], [2.468, 13.886, 13.145], [12.558, 0.721, 12.774], [6.558, 3.205, 13.848], [0.359, 0.673, 10.739], [8.377, 7.483, 5.6], [9.738, 8.534, 13.178], [3.375, 11.829, 11.338], [9.795, 5.645, 12.318], [1.717, 13.339, 6.584], [13.077, 11.263, 0.698], [14.31, 9.4, 8.039], [2.492, 8.031, 7.893], [0.294, 12.584, 9.035], [4.408, 7.7, 4.233], [12.034, 13.361, 7.885], [4.509, 12.592, 7.994], [13.633, 0.218, 5.475], [1.813, 2.518, 1.206], [14.152, 13.997, 1.032], [8.209, 10.243, 8.873], [6.919, 6.163, 3.449], [0.96, 10.687, 5.6], [7.467, 13.163, 3.414], [5.72, 0.505, 6.601], [1.672, 12.286, 2.664], [4.486, 10.191, 6.268], [12.346, 0.873, 2.964], [2.913, 9.546, 13.044], [5.28, 2.322, 2.469], [7.183, 4.786, 11.449], [1.429, 8.088, 3.853], [12.936, 6.562, 11.342], [7.803, 10.44, 4.295], [1.094, 6.726, 14.32], [6.697, 3.518, 4.683], [12.59, 7.1, 14.167], [11.432, 10.731, 6.791], [1.983, 6.416, 10.33], [12.298, 8.887, 3.098], [9.249, 2.498, 3.58], [8.582, 14.242, 6.885], [10.281, 3.08, 8.33], [5.419, 9.539, 0.318], [12.192, 4.191, 14.202]], "Te": [[9.631, 1.332, 0.332], [3.039, 1.281, 4.02], [13.316, 11.075, 12.216], [4.854, 12.406, 4.219], [0.744, 4.033, 13.218], [9.783, 4.907, 2.038], [11.381, 8.626, 10.163], [3.877, 12.958, 1.078], [4.361, 8.358, 10.885]]}}, "notes_on_the_results": {"why_null": "Values of youngs_modulus_gpa, bulk_modulus_gpa and shear_modulus_gpa that aren't known to be sound are left out."}, "run_times": ["melt and quench on a learned NEP in LAMMPS, and an anneal on PET-MAD-S 1.6, 6 runs (100 atoms): 1,363 to 1,459 s each on 4 vCPUs (AMD EPYC).", "r²SCAN+rVV10 relaxation in our DFT code, 6 runs (100 atoms): 62 to 171 s each on 8 vCPUs (AMD EPYC, Intel Xeon).", "r²SCAN optical spectrum and HSE06 levels in our DFT code, 6 runs (100 atoms): 95 to 207 s each on 16 vCPUs (AMD EPYC)."]}